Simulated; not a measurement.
{"material": "P4/mmm TiAl(110) on Fm-3m Co₂FeGa(100)", "family": "joints between two conductors", "design": {"substrate": "Co2FeGa", "film": "TiAl", "fit": 1}, "method": "One abrupt interface between two stoichiometric slabs in vacuum, at 0 K, with the film strained to the substrate. Indices are on the axes of each space group's standard setting. Each crystal was relaxed beforehand in r²SCAN+rVV10 in VASP. The learned potential PET-MAD ranked its faces and endings, and with D3 chose the arrangement, and but for magnetic metals and some other magnets set the film's thinning and inner displacements and each slab's far face, which DFT holds as they are. r²SCAN+rVV10 in our DFT code (PAW, 480 eV, dipole correction) relaxed up to 6 Å on each side of the interface, and the same atoms of each slab alone, for up to three pairs of endings. The values are those of the pair with the highest work of separation less the cost of its two cuts, which is the potential's less what the bare slabs gain in DFT.", "check_against_measurements": {"summary": "The works were compared with published values for 30 pairs. The 6 pairs of solid elements, whose values rest on estimated surface energies, were 0.27 J/m² off (root mean square), but the 24 of a metal on a carbide, nitride or boride, mostly measured as liquid drops and then raised by 28% (the median by which the solid metals' calculated surface energies exceed their liquids' measured surface tensions), were 1.3 J/m² too high on average, and their differences hardly beat predicting none (1.15 against 1.26 J/m²). The work functions of 41 faces, nearly all of elements, were 0.31 eV off, and 0.11 eV too low on average. Works between other compounds, and the distance, are unchecked. About a fifth of the library was added after this comparison: most of its magnets, ordered alloys and semimetals, every crystal of over 24 atoms, and those with Pr, Nd or a noble gas.", "properties": {"work of separation": {"bar": "missed, with an error in a change of 1.18 J/m², against a bar of 0.45 and 1.44 for predicting no change", "least_change_taken_as_resolved": "1.45 J/m²"}, "contact potential": {"bar": "missed, with an error in a change of 0.41 eV, against a bar of 0.30 and 0.82 for predicting no change", "least_change_taken_as_resolved": "0.45 eV"}}}, "warnings": ["r²SCAN often makes a magnetic metal's moments too large, as it may Co₂FeGa's.", "Nothing tests how far the two crystals would react in time, or whether this interface could be grown. Other faces, endings or oxygen contents can give very different values."], "substrate": {"formula": "Co2FeGa", "space_group": "Fm-3m", "lattice_lengths_A": [5.653, 5.653, 5.653], "face": "(100)", "cells_in_the_ending": 1, "outer_planes_before_relaxing": "Co₂, FeGa at 1.4 Å, Co₂ at 2.8 Å", "on_the_relaxed_bare_face": "each element's outermost atom lies at a depth of 0.0 Å for Co, 1.5 Å for Ga and 1.6 Å for Fe", "bare_work_function_eV": 4.25}, "film": {"formula": "TiAl", "space_group": "P4/mmm", "lattice_lengths_A": [2.806, 2.806, 4.061], "face": "(110)", "cells_in_the_ending": 1, "outer_planes_before_relaxing": "TiAl, TiAl at 2.0 Å", "on_the_relaxed_bare_face": "each element's outermost atom lies at a depth of 0.0 Å for Al and 0.0 Å for Ti", "note": "The lattice lengths are the unstrained crystal's, and the bare levels the strained film's.", "bare_work_function_eV": 4.18}, "fit": "1 cell of TiAl(110) on 1 of Co₂FeGa(100), with [001] along [011], in 16.0 Å² and 32 atoms; the film is strained by +0.7% and −1.6% in the plane and +0.5% along its normal", "values": {"work_of_separation_J_per_m2": 5.85, "shortest_distance_across_A": 2.45, "contact_potential_eV": -0.07}, "standard_errors": {}, "definitions": {"work_of_separation_J_per_m2": "The energy to part the interface into two relaxed slabs, with the film still strained.", "shortest_distance_across_A": "The shortest distance between an atom of the substrate and one of the film.", "contact_potential_eV": "The film's work function less the substrate's, on the bare faces that join."}, "search": ["the learned potential PET-MAD, with D3's dispersion, relaxed 32 placings of 2 pairs of endings, and has a work of separation of 5.70 J/m² for this one", "Co₂FeGa ends, before relaxing and in one cell of its face, in Co₂, FeGa at 1.4 Å, Co₂ at 2.8 Å", "TiAl ends, before relaxing and in one cell of its face, in TiAl, TiAl at 2.0 Å", "TiAl's (110) is (100) on the fcc-like axes that are often used for it", "the potential has no spin, and was given Ni in place of Co and Cr in place of Fe", "in the search, magnetic Co₂FeGa kept its bulk's structure throughout"], "other_endings": ["in the same DFT with Co₂FeGa ending in FeGa, Co₂ at 1.4 Å, FeGa at 2.8 Å, which ranks 1.93 J/m² behind: contact potential +0.17 eV and work of separation 3.90 J/m², with a bare work function of 4.02 eV for Co₂FeGa and Al–Fe nearest across (its joined cell's furthest atom, of Ga, moved 0.04 Å)"], "bonding": "shortest distance across 2.45 Å (Al–Co, the film's atom first); contacts within 1.17 times their covalent radii and 0.7 Å of both atoms' shortest: Al–Co 25.0 per nm² at 2.45–2.48 Å, Ti–Co 25.0 per nm² at 2.46–2.50 Å, Al–Fe 6.3 per nm² at 2.88 Å, Ti–Ga 6.3 per nm² at 2.92 Å", "magnetism": ["bulk Co₂FeGa is ferromagnetic, with 1.2 µB on Co and 2.9 µB on Fe and 5.1 µB for each formula unit, which came lowest from 10 collinear starts in VASP's r²SCAN before it was relaxed, by 144 meV for each magnetic atom; longer and non-collinear orders weren't tried, and the real crystal's may differ", "in our DFT code's spheres, which differ from VASP's, its magnetic atoms nearest the interface have 1.2 to 1.3 µB on Co, against 1.9 µB on Co at the bare face; inside the slab they have 2.9 µB on Fe and 1.3 µB on Co", "with spins started as in the bulk, the joined cell has 25.7 µB, and its parts 28.5"], "moments_of_the_structures_atoms_bohr_magnetons": [3.21, -0.07, 1.55, 1.55, 2.95, -0.05, 1.36, 1.37, 2.93, -0.06, 1.33, 1.33, 2.96, -0.06, 1.32, 1.32, 2.95, -0.05, 1.17, 1.26, -0.81, 0.04, -0.5, 0.02, -0.37, 0.01, 0.32, -0.01, 0.58, -0.01, -0.04, -0.02], "structure": {"cell_A": [[3.997, 0.0, 0.0], [0.0, 3.997, 0.0], [0.0, 0.0, 38.4]], "symbols": "Fe Ga Co Co Fe Ga Co Co Fe Ga Co Co Fe Ga Co Co Fe Ga Co Co Ti Al Ti Al Ti Al Ti Al Ti Al Ti Al", "substrate_atoms": 20, "positions_from_the_learned_potential_A": [[2.0, 2.0, 7.13], [-0.0, 4.0, 7.13], [2.0, 4.0, 8.55], [-0.0, 2.0, 8.55], [0.0, 0.0, 9.96], [2.0, 2.0, 9.96], [-0.0, 2.0, 11.37], [2.0, -0.0, 11.37], [2.0, 2.0, 12.78], [4.0, -0.0, 12.78], [2.0, -0.0, 14.2], [-0.0, 2.0, 14.2], [0.0, 0.0, 15.61], [2.0, 2.0, 15.61], [4.0, 2.0, 17.02], [2.0, -0.0, 17.02], [2.0, 2.0, 18.44], [0.0, 0.0, 18.44], [2.0, -0.0, 19.85], [-0.0, 2.0, 19.85], [4.0, 2.0, 31.27], [2.0, 0.01, 31.26], [0.0, 0.01, 29.28], [2.0, 2.01, 29.32], [0.0, 2.01, 27.31], [2.0, 0.01, 27.31], [0.0, 0.01, 25.34], [2.0, 2.01, 25.35], [0.0, 2.0, 23.39], [2.0, 0.0, 23.36], [4.0, 0.0, 21.41], [2.0, 2.0, 21.35]], "relaxed_positions_A": [[2.0, 2.0, 7.13], [0.0, 4.0, 7.13], [2.0, 4.0, 8.55], [0.0, 2.0, 8.55], [0.0, 0.0, 9.96], [2.0, 2.0, 9.96], [0.0, 2.0, 11.37], [2.0, 0.0, 11.37], [2.0, 2.0, 12.78], [4.0, 0.0, 12.78], [2.0, 0.0, 14.2], [0.0, 2.0, 14.2], [0.0, 0.0, 15.61], [2.0, 2.0, 15.62], [4.0, 2.0, 17.04], [2.0, 0.0, 17.04], [2.0, 2.0, 18.45], [0.0, 0.0, 18.43], [2.0, 0.0, 19.86], [0.0, 2.0, 19.91], [3.99, 2.0, 31.3], [2.0, 0.0, 31.3], [-0.0, 0.0, 29.32], [2.0, 2.0, 29.36], [0.0, 2.0, 27.34], [2.0, 0.0, 27.34], [0.0, 0.0, 25.36], [2.0, 2.0, 25.36], [0.0, 2.0, 23.38], [2.0, 0.0, 23.34], [4.0, 0.0, 21.36], [2.0, 2.0, 21.33]], "largest_force_eV_per_A": 0.011}, "run_times": ["structure search with the learned potential PET-MAD and D3 (32 atoms): 95 s on 16 vCPUs (Intel Xeon).", "r²SCAN+rVV10 relaxation of a slab in our DFT code, 5 runs (12 to 32 atoms): 26 to 236 s each on 16 vCPUs (AMD EPYC).", "r²SCAN+rVV10 single point of a slab in our DFT code, 5 runs (12 to 32 atoms): 7 to 268 s each on 16 vCPUs (AMD EPYC)."]}